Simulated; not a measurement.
{"molecule": "P(iPr)3", "what": "How triisopropylphosphine ionises, takes up an electron and breaks into ions, in the gas", "formula": "C9H21P", "ligands": {"iPr": "isopropyl"}, "about": "Each species is calculated as one molecule in vacuum, in its lowest form found. Molecules are chosen to fill series, and some have never been made.", "series": ["The ions of M(iPr)3, in the gas", "The ions of PX3, in the gas", "The ions of PH₃₋ₙ(iPr)ₙ, in the gas", "The ions of PMe₃₋ₙ(iPr)ₙ, in the gas", "The ions of P(iPr)₃₋ₙClₙ, in the gas", "Ions by the loss of iPr from M(iPr)3, in the gas", "Ions by the loss of X from PX3, in the gas"], "method": {"program": "PySCF 2.15.1, with density fitting. Our own code converges most of its orbitals, by direct minimisation, moves the atoms, and does some of its sums in a faster order.", "structures": "Relaxed in ωB97X-D3(BJ) and def2-TZVP (def2-SVP on C and H past 12 atoms), with core potentials beyond Kr, and with diffuse s and p functions for an anion. Differences of its forces gave the harmonic vibrations. Hirshfeld's charges and spins rest on spherical, spin-restricted Hartree–Fock atoms in their ground configurations, with fractional fillings.", "search": "A neutral's shapes, conformers and spins were searched with the learned potential OrbMol-v2, and then with DFT. Each ion was relaxed in its likely spins, first in def2-SVP, from the neutral's structure, from forms that the potential proposed and, with up to 8 atoms, from stretched and bent ones. It's the lowest form that any start reached, even if its bonds changed. Other isomers weren't searched for, and may lie lower.", "energies": "Differences of single points on those structures, with all electrons and scalar relativity (X2C), in x2c-TZVPPall with diffuse s, p and d functions (on H, x2c-TZVPall with a diffuse s). Each electronic state is the lowest found in ωB97X-D3(BJ), and the other methods start from it. Open shells are unrestricted, and so is a singlet where that was found to lower it. The main method is ωB97M-V, whose VV10 term is added after convergence, and B2GP-PLYP is a double hybrid. Each species has the spin that is lowest in ωB97M-V, unless all three other functionals put another lower. PBE0, and r²SCAN more so, tend to spread a hole or an extra electron too widely, which makes such ions too stable. An anion counts only if it holds its electron, in ωB97M-V and at its own structure, since the energy of one that doesn't depends on the basis.", "shared_terms": "Every method's value includes the same spin–orbit shift, from two-component X2C with Boettger's screening, in a split-valence basis, with 30% exact and 70% non-collinear Slater exchange, whose spin part is scaled where a transition metal's spin would otherwise change. In tests that scaling itself lowered a state by up to 0.14 eV (2% of an ionisation energy), and which states had it isn't recorded. The shift can also miss much of a degenerate level's lowering, which matters most in small radicals of heavy metals. Adiabatic values and thresholds are for 0 K, with the same unscaled zero-point energies. Vertical ones have none. An affinity is positive where the anion lies below the neutral.", "neutrals_whose_search_was_refined_in_PBE0-D3(BJ)_in_dft": ["P(iPr)3", "P(iPr)2", "iPr"]}, "checks_against_measurements": ["On 58 measured vertical ionisation energies of main-group molecules (all closed-shell, and mostly halides, hydrides and organics), ωB97M-V is off by a mean of 0.14 eV (1.3%), which passes the limit of 3% that was set beforehand, as do its trends. Its mean signed error is -0.7%, and its largest is 0.64 eV. Its differences between related molecules are 8% off, and 123 of the 123 that are clearly not zero have the right sign. The other methods' mean errors are PBE0-D3(BJ) 2.6% on 58, r²SCAN-D4 3.9% on 58, B2GP-PLYP-D3(BJ) 1.5% on 58, CCSD(T) 0.8% on 57.", "On 34 measured adiabatic ionisation energies of main-group molecules (mostly small hydrides, halides and alkyls, and none of Ga, In, Sn or Zn), ωB97M-V is off by a mean of 0.16 eV (1.6%), which passes the limit of 3% that was set beforehand, as do its trends. It had no case like this one, so this counts as unchecked.", "On 16 measured thresholds of dissociative ionisation (of halomethanes, three hydrides and three carbonyls), ωB97M-V is off by a mean of 0.25 eV (2.1%), which passes the limit of 3% that was set beforehand, as do its trends. It had no case like this one, so this counts as unchecked.", "Vertical affinities and the other thresholds have no check of their own."], "check_of_the_search": "120 of these molecules, of up to 25 atoms, were drawn at random and calculated again from other starts, with twice the search. Of 63 main-group ones, 59 kept their ionisation energies and adiabatic affinity within 0.05 eV (about 0.5% of an ionisation energy), and in 1 a value changed by over 0.2 eV or only one search found the ion. Of 57 with a transition metal, 54 kept their ionisation energies and adiabatic affinity within 0.05 eV (about 0.5% of an ionisation energy), and in none a value changed by over 0.2 eV or only one search found the ion.", "check_in_a_second_code": "Psi4 1.11 repeated ωB97M-V's single points for 56 small molecules drawn at random, from its own first guess and with no search for the electronic state. Of 99 adiabatic ionisation energies and affinities, 88 agree within 0.02 eV (about 0.2% of an ionisation energy, or 1% of an affinity), and 9 differ by over 0.1 eV. In 8 of those Psi4's total energies are the higher, as they would be if it stopped in a higher state. The median difference is 0.3 meV. ", "ionisation": {"vertical_ionisation_energy": {"eV": {"ωB97M-V": 7.92, "PBE0-D3(BJ)": 7.71, "r²SCAN-D4": 7.65, "B2GP-PLYP-D3(BJ)": 7.82}, "agreement": "They agree on its sign, and span 0.27 eV (3% of ωB97M-V's).", "of_which_eV": {"spin–orbit": 0.0}}, "adiabatic_ionisation_energy": {"eV": {"ωB97M-V": 7.28, "PBE0-D3(BJ)": 7.03, "r²SCAN-D4": 6.99, "B2GP-PLYP-D3(BJ)": 7.15}, "agreement": "They agree on its sign, and span 0.29 eV (4% of ωB97M-V's).", "of_which_eV": {"zero-point": 0.0, "spin–orbit": 0.0}}, "the_ion's_relaxation_from_the_neutral's_structure_in_ωB97M-V_eV": -0.64, "the_orbital_that_is_emptied_in_ωB97M-V": {"percent_on": {"P 3p": 67, "C 2p": 14, "P 3s": 11, "H 1s": 5}, "rms_radius_Å": 1.7, "without_that_electron_it_is_a": "doublet"}}, "attachment": {"notes": ["At the neutral's structure, P(iPr)3⁻ isn't bound in these calculations, so no vertical affinity is given.", "No form of P(iPr)3⁻ was found that holds its electron and lies less than 1 eV above P(iPr)3, in ωB97X-D3(BJ) and without zero-point energy."]}, "breaking": {"a_threshold_is": "The least energy that an electron has to bring, for two parts at rest in their lowest forms. An ion can appear later than that, since no barrier or rate of breaking is calculated, and attachment happens only at the molecule's resonances, which aren't calculated either. A negative threshold means that the step gives out energy. To break a bond into neutrals or an ion pair, an electron usually has to excite the molecule first, which can take several eV more than the energy given. Only the breaks that are listed were calculated, and another, such as one within a ligand or the loss of H2 or HX, may need less.", "breaks": [{"parts": [{"species": "P(iPr)2", "name": "diisopropylphosphorus", "spins": {"P(iPr)2": "doublet", "P(iPr)2⁺": "singlet", "P(iPr)2⁻": "singlet"}, "in_ωB97M-V_eV": {"adiabatic ionisation energy": 7.03, "adiabatic electron affinity": 0.93}}, {"species": "iPr", "name": "isopropyl radical", "spins": {"iPr": "doublet", "iPr⁺": "singlet", "iPr⁻": "singlet"}, "in_ωB97M-V_eV": {"adiabatic ionisation energy": 7.24, "adiabatic electron affinity": -0.29}}], "thresholds": [{"bond dissociation energy at 0 K": "P(iPr)3 → P(iPr)2 + iPr", "eV": {"ωB97M-V": 2.81, "PBE0-D3(BJ)": 2.61, "r²SCAN-D4": 2.4, "B2GP-PLYP-D3(BJ)": 2.7}, "agreement": "They agree on its sign, and span 0.41 eV (15% of ωB97M-V's).", "of_which_eV": {"zero-point": -0.23, "spin–orbit": 0.0}}, {"dissociative ionisation": "e⁻ + P(iPr)3 → P(iPr)2⁺ + iPr + 2 e⁻", "eV": {"ωB97M-V": 9.83, "PBE0-D3(BJ)": 9.71, "r²SCAN-D4": 9.58, "B2GP-PLYP-D3(BJ)": 9.87}, "agreement": "They agree on its sign, and span 0.29 eV (3% of ωB97M-V's).", "of_which_eV": {"zero-point": -0.25, "spin–orbit": 0.0}, "dissociation_energy_of_P(iPr)3⁺_into_these_in_ωB97M-V_eV": 2.55}, {"dissociative ionisation": "e⁻ + P(iPr)3 → P(iPr)2 + iPr⁺ + 2 e⁻", "eV": {"ωB97M-V": 10.05, "PBE0-D3(BJ)": 9.98, "r²SCAN-D4": 9.83, "B2GP-PLYP-D3(BJ)": 10.03}, "agreement": "They agree on its sign, and span 0.22 eV (2% of ωB97M-V's).", "of_which_eV": {"zero-point": -0.22, "spin–orbit": 0.0}, "dissociation_energy_of_P(iPr)3⁺_into_these_in_ωB97M-V_eV": 2.76}, {"dissociative attachment": "e⁻ + P(iPr)3 → P(iPr)2⁻ + iPr", "eV": {"ωB97M-V": 1.87, "PBE0-D3(BJ)": 1.81, "r²SCAN-D4": 1.59, "B2GP-PLYP-D3(BJ)": 1.85}, "agreement": "They agree on its sign, and span 0.28 eV (15% of ωB97M-V's).", "of_which_eV": {"zero-point": -0.29, "spin–orbit": 0.0}}, {"dissociative attachment": "e⁻ + P(iPr)3 → P(iPr)2 + iPr⁻", "eV": {"ωB97M-V": 3.1, "PBE0-D3(BJ)": 3.02, "r²SCAN-D4": 2.82, "B2GP-PLYP-D3(BJ)": 3.04}, "agreement": "They agree on its sign, and span 0.28 eV (9% of ωB97M-V's).", "of_which_eV": {"zero-point": -0.28, "spin–orbit": 0.0}}, {"ion pair": "e⁻ + P(iPr)3 → P(iPr)2⁻ + iPr⁺ + e⁻", "eV": {"ωB97M-V": 9.12, "PBE0-D3(BJ)": 9.19, "r²SCAN-D4": 9.01, "B2GP-PLYP-D3(BJ)": 9.18}, "agreement": "They agree on its sign, and span 0.18 eV (2% of ωB97M-V's).", "of_which_eV": {"zero-point": -0.28, "spin–orbit": 0.0}}]}], "notes": ["In ωB97M-V the lowest dissociative ionisation here is e⁻ + P(iPr)3 → P(iPr)2⁺ + iPr + 2 e⁻, at 9.83 eV. It's the lowest in the other methods too.", "In ωB97M-V the lowest dissociative attachment here is e⁻ + P(iPr)3 → P(iPr)2⁻ + iPr, at 1.87 eV. It's the lowest in the other methods too."]}, "structures": [{"species": "P(iPr)3", "spin": "singlet", "in_ωB97X-D3(BJ)": {"parts": [{"part": "P", "count": 1, "Hirshfeld_charge_e": 0.1}, {"part": "iPr", "count": 1, "distances_Å": {"P–C": 1.871}, "Hirshfeld_charge_e": -0.04}, {"part": "iPr", "count": 2, "distances_Å": {"P–C": 1.86}, "Hirshfeld_charge_e": -0.03}], "angles_degrees": {"C–P–C": [103, 104]}, "zero_point_energy_eV": 7.797, "atoms_Å": "P 0.000 0.000 0.000; C -2.507 -0.373 1.441; C -1.042 -0.807 1.327; C -0.331 -0.688 2.682; H -3.030 -0.998 2.184; H -2.594 0.671 1.779; H -3.050 -0.462 0.490; H -1.028 -1.874 1.045; H -0.274 0.362 3.013; H -0.872 -1.253 3.461; H 0.699 -1.071 2.628; C 0.365 -2.379 -1.377; C -0.368 -1.037 -1.499; C -1.837 -1.239 -1.872; H 1.434 -2.233 -1.158; H 0.279 -2.957 -2.311; H -0.060 -2.999 -0.570; H 0.124 -0.477 -2.313; H -1.922 -1.759 -2.842; H -2.381 -0.285 -1.958; H -2.356 -1.859 -1.125; C -0.625 2.574 0.778; C -0.885 1.589 -0.368; C -0.393 2.175 -1.695; H -1.144 3.530 0.598; H 0.454 2.784 0.870; H -0.969 2.185 1.748; H -1.970 1.411 -0.443; H 0.707 2.244 -1.713; H -0.794 3.193 -1.837; H -0.709 1.573 -2.560"}}, {"species": "P(iPr)3⁺", "spin": "doublet", "⟨S²⟩_in_ωB97M-V": 0.75, "starts_relaxed": {"by the learned potential": 28, "by DFT": 3}, "in_ωB97X-D3(BJ)": {"parts": [{"part": "P", "count": 1, "Hirshfeld_charge_e": 0.43, "Hirshfeld_spin": 0.71}, {"part": "iPr", "count": 3, "distances_Å": {"P–C": 1.82}, "Hirshfeld_charge_e": 0.18, "Hirshfeld_spin": 0.1}], "angles_degrees": {"C–P–C": [113, 114, 115]}, "zero_point_energy_eV": 7.797, "atoms_Å": "P 0.000 0.000 0.000; C -2.180 -0.475 1.656; C -0.701 -0.842 1.453; C 0.151 -0.613 2.711; H -2.588 -1.103 2.463; H -2.301 0.574 1.961; H -2.788 -0.652 0.756; H -0.631 -1.907 1.175; H 0.145 0.443 3.021; H -0.264 -1.207 3.539; H 1.196 -0.923 2.562; C 0.842 -2.314 -1.257; C 0.008 -1.047 -1.480; C -1.438 -1.349 -1.914; H 1.873 -2.082 -0.950; H 0.892 -2.882 -2.198; H 0.391 -2.975 -0.501; H 0.498 -0.428 -2.249; H -1.413 -1.908 -2.862; H -2.029 -0.436 -2.081; H -1.956 -1.975 -1.173; C -0.311 2.596 0.879; C -0.654 1.668 -0.296; C -0.168 2.222 -1.640; H -0.767 3.581 0.702; H 0.776 2.739 0.968; H -0.693 2.222 1.839; H -1.750 1.522 -0.334; H 0.931 2.287 -1.676; H -0.564 3.239 -1.769; H -0.515 1.623 -2.494"}}], "run_times": ["ωB97X-D3(BJ) relaxations of a neutral species, with its vibrations, and its single points in four functionals and with spin–orbit coupling, and its ions at that structure, its Hartree–Fock orbitals and its dipole in small fields, in PySCF (31 atoms): 1,021 s on 16 vCPUs (Intel Xeon).", "search over the ions' shapes, conformers and spins, with the learned potential OrbMol-v2, 3 runs (10 to 31 atoms): 55 to 176 s each on 4 vCPUs (AMD EPYC).", "ωB97X-D3(BJ) relaxations of a cation, with its vibrations, and its single points in four functionals and with spin–orbit coupling, in PySCF (31 atoms): 1,421 s on 16 vCPUs (AMD EPYC).", "ωB97X-D3(BJ) relaxations of an anion, in PySCF (31 atoms): 684 s on 16 vCPUs (Intel Xeon).", "ωB97X-D3(BJ) relaxations of a neutral species, with its vibrations, and its single points in four functionals and with spin–orbit coupling, and its ions at that structure, its Hartree–Fock orbitals and its dipole in small fields, in PySCF (21 atoms): 589 s on 8 vCPUs (AMD EPYC).", "ωB97X-D3(BJ) relaxations of a cation, with its vibrations, and its single points in four functionals and with spin–orbit coupling, in PySCF (21 atoms): 552 s on 8 vCPUs (AMD EPYC).", "ωB97X-D3(BJ) relaxations of an anion, with its vibrations, and its single points in four functionals and with spin–orbit coupling, in PySCF (21 atoms): 762 s on 8 vCPUs (AMD EPYC).", "ωB97X-D3(BJ) relaxations of a neutral species, with its vibrations, and its single points in four functionals and with spin–orbit coupling, and its ions at that structure, its Hartree–Fock orbitals and its dipole in small fields, in PySCF (10 atoms): 272 s on 4 vCPUs (AMD EPYC).", "ωB97X-D3(BJ) relaxations of a cation, with its vibrations, and its single points in four functionals and with spin–orbit coupling, in PySCF (10 atoms): 163 s on 4 vCPUs (AMD EPYC).", "ωB97X-D3(BJ) relaxations of an anion, with its vibrations, and its single points in four functionals and with spin–orbit coupling, in PySCF (10 atoms): 250 s on 4 vCPUs (AMD EPYC)."]}